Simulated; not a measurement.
{"formula": "FeCl3", "space_group": "P312", "property": "lattice thermal conductivity", "of": {"temperature_K": 600}, "method": {"name": "the phonons' Boltzmann equation with three-phonon, four-phonon and isotope scattering but none by spins, and wave-like tunnelling between branches, on forces from r²SCAN+U+rVV10", "program": "The DFT code, phono3py 4.13 and FourPhonon 1.3, with our own scripts for the force constants", "known_error": "In our test of r²SCAN+rVV10 near 300 K on 14 crystals of layers or chains, and none of molecules, it was typically a factor of 1.4 from the measured value, and mostly too high. None of those was a metal or a magnet, or held hydrogen."}, "notes": ["The conductivity is a mean over directions, for the perfect lattice as it is at 0 K, whether or not that survives to this temperature.", "The force constants were fitted to the forces in 30 randomly displaced supercells, with Born charges found by perturbation theory with PBEsol+U, on the crystal as relaxed in that, with a U of 3.5 eV on Fe.", "The forces are those of the antiferromagnetic state that was calculated, at 0 K. Heat that the spins carry is left out, and so is their scattering of phonons. That scattering would lower the lattice's part, above all where the spins are disordered. In our test at 300 K, MnF₂, MnO and MnTe, and NiO and Fe₂O₃ with a U, came out at 0.7 to 1.4 times their measured conductivities, but Cr₂O₃ at 3.4 times.", "The strongest bonds set the cubic forces' share, which says little of a loosely held atom.", "The carriers' medians are weighted by the heat that each mode carries, and that of the free path needn't be the product of the other two. These medians follow whichever modes still carry the heat, so more scattering can raise them.", "Branches are counted from the lowest at each wavevector.", "The phonons' mesh has 243 wavevectors, and a listed mode's share of the heat is that of all its equivalent wavevectors together. The modes nearest Γ also stand for the longer waves that the mesh misses, so their shares, and those of the lowest frequencies, depend on the mesh. The four-phonon rates are sampled at random, so the lifetime and share of a mode that is scattered mostly that way can be far off.", "Tunnelling between branches is in the conductivity, and is left out of the shares of the heat and of the medians.", "An element's sites are numbered in the order in which the structure lists them.", "The heat capacity and the diffusivity too are the vibrations' alone.", "Wavevectors q are in the reciprocal axes of the conventional cell.", "The remaining notes are on the crystal's structure and ground state.", "In our tests on five chlorides and bromides, the gap in r²SCAN with a U was up to 1.5 eV too narrow.", "r²SCAN+U+rVV10 can choose the wrong magnetic order, or give one to a crystal that really has none."], "caution": "Some of these results are doubtful; see the notes after them.", "values": {"conductivity_W_per_m_K": 1.7, "conductivity_by_axis_W_per_m_K": {"a": 2.3, "b": 2.3, "c": null}, "isotopically_pure_conductivity_W_per_m_K": 1.7, "conductivity_in_100_nm_grains_W_per_m_K": 1.5, "frequency_below_which_heat_is_carried_in_100_nm_grains_cm-1": {"50%": 51, "90%": 126}, "percent_of_heat_by_the_lowest_three_branches_in_100_nm_grains": 31, "lattice_thermal_diffusivity_mm2_per_s": 0.98, "isochoric_heat_capacity_MJ_per_m3_K": 1.75, "heat_carriers": {"median_free_path_nm": 11, "median_speed_km_per_s": 2.3, "median_lifetime_ps": 3.9, "percent_of_heat_capacity_that_carries_half_the_heat": 1.7}, "frequency_below_which_heat_is_carried_cm-1": {"50%": 45, "90%": 108}, "percent_of_heat_by_frequency_cm-1": {"0 to 20": 11, "20 to 40": 37, "40 to 60": 18, "60 to 80": 18, "80 to 100": 6, "100 to 120": 2, "120 to 140": 3, "140 to 160": 3, "over 160": 3}, "percent_of_heat_by_branch": {"1": 13, "2": 13, "3": 6, "4": 5, "5": 14, "6": 10, "7 to 72": 38}, "modes_that_carry_the_most_heat": [{"branch": 5, "at": "q = (1/9, 0, 0)", "equivalent_wavevectors": 6, "frequency_cm-1": 32, "speed_km_per_s": 4.4, "lifetime_ps": 16, "percent_of_heat": 7.4}, {"branch": 6, "at": "q = (1/9, 0, 1/3)", "equivalent_wavevectors": 12, "frequency_cm-1": 33, "speed_km_per_s": 3.4, "lifetime_ps": 10, "percent_of_heat": 5.3}, {"branch": 2, "at": "q = (1/9, 0, 0)", "equivalent_wavevectors": 6, "frequency_cm-1": 18, "speed_km_per_s": 2.5, "lifetime_ps": 26, "percent_of_heat": 3.9}, {"branch": 1, "at": "q = (1/9, 0, 1/3)", "equivalent_wavevectors": 12, "frequency_cm-1": 20, "speed_km_per_s": 2.2, "lifetime_ps": 17, "percent_of_heat": 3.7}, {"branch": 5, "at": "q = (1/9, 0, 1/3)", "equivalent_wavevectors": 12, "frequency_cm-1": 32, "speed_km_per_s": 3.0, "lifetime_ps": 11, "percent_of_heat": 2.9}, {"branch": 2, "at": "q = (1/9, 0, 1/3)", "equivalent_wavevectors": 12, "frequency_cm-1": 20, "speed_km_per_s": 2.3, "lifetime_ps": 12, "percent_of_heat": 2.5}, {"branch": 7, "at": "q = (2/9, 0, 1/3)", "equivalent_wavevectors": 12, "frequency_cm-1": 62, "speed_km_per_s": 3.9, "lifetime_ps": 3.6, "percent_of_heat": 1.7}, {"branch": 8, "at": "q = (1/9, 0, 1/3)", "equivalent_wavevectors": 12, "frequency_cm-1": 40, "speed_km_per_s": 3.1, "lifetime_ps": 4.0, "percent_of_heat": 1.3}], "heat_capacity_weighted_anharmonic_linewidth_percent_of_frequency": 6.6, "cubic_forces_at_classical_thermal_displacements_percent_of_harmonic": 26, "four_phonon_percent_of_heat_carrying_phonons_scattering": 15, "tunnelling_percent_of_conductivity": 18}, "structure": {"cell": {"a": 6.067, "c": 17.413}, "sites": [["Fe", "1a", 0, 0, 0], ["Fe", "1c", "1/3", "2/3", 0], ["Fe", "2g", 0, 0, 0.3324], ["Fe", "2i", "2/3", "1/3", 0.3326], ["Cl", "6l", 0.0219, 0.3336, 0.0785], ["Cl", "6l", 0.3331, 0.0199, 0.4107], ["Cl", "6l", 0.3337, 0.0225, 0.7462]], "relaxed_in": "r²SCAN+U+rVV10 (U = 2.5 eV on Fe)", "starting_structure": "a calculated one from the Open Quantum Materials Database"}, "ground_state": {"method": "r²SCAN+U+rVV10", "program": "dft", "energy_above_hull_meV_per_atom": 0, "magnetic_order": "antiferromagnetic"}, "notes_on_the_results": {"notes": ["The lowest value by direction isn't settled, since much of it is tunnelling between modes, which this method overestimates across weakly bound layers or chains. So only the highest counts as a value.", "The conductivity would be 16% higher without four-phonon scattering, and 4% lower in the relaxation-time approximation.", "Our own correction for the longest sound waves, which phono3py's mesh samples poorly, gives 9% of the conductivity.", "The grains' walls are taken to scatter every phonon. The conductivity in grains includes 0.31 W/(m K) of tunnelling, which was calculated again with the walls' scattering added to the modes' widths.", "Tunnelling isn't calculated again for the mean values without four-phonon scattering and with one isotope of each element, but is held at 0.31 W/(m K).", "By the fitted force constants, the lowest optical mode at Γ is 20 cm⁻¹, moving the atoms mostly perpendicular to c, with 64% of its kinetic energy on Cl (33% on Cl3 and 31% on Cl2) and 36% on Fe (18% on Fe3 and 18% on Fe4); and the lowest mode of the waves that double the cell, at A, is 11 cm⁻¹, moving the atoms mostly perpendicular to c, with 65% of its kinetic energy on Cl (36% on Cl1 and 16% on Cl3) and 35% on Fe. Under 40 cm⁻¹ the fit can be off by tens of cm⁻¹, and can hide a weak instability. A mode can be low because its atoms are heavy, so these shares needn't show which atom is held most loosely.", "At 600 K its phonons are strongly damped. Heat then also shifts their frequencies, which is left out, and can change the value by a third or more.", "In its harmonic spectrum, by frozen waves, a mode at Γ or on the zone's boundary is too soft, beside the calculation's noise, to be sure of its frequency or that it's real."]}, "run_times": {"this_property": ["Drawing of randomly displaced supercells: 4 s on 4 vCPUs (AMD EPYC).", "r²SCAN+U+rVV10 single point, 34 runs (spin-polarised): from 52 s (192 atoms, 2 k-points) to 8.6 min (240 atoms, 3 k-points) on 16 vCPUs, summing to 1.9 h.", "PBEsol+U single point (48 atoms, 16 k-points, spin-polarised): 14 s on 16 vCPUs (Intel Xeon).", "PBEsol+U relaxation, 3 runs (48 atoms, spin-polarised): from 42 s (16 k-points, 2 steps) to 67 s (36 k-points, 2 steps) on 16 vCPUs (Intel Xeon), summing to 2.8 min.", "PBEsol+U single point with band energies, 2 runs (48 atoms, 36 k-points, spin-polarised): 43 s (bands at 14 k-points) and 1.7 min (bands at 27 k-points) on 16 vCPUs (Intel Xeon).", "PBEsol+U DFPT permittivity and Born charges with their ground state (48 atoms, 25 k-points, further k-points of its own for the field's response, spin-polarised): 4.1 min on 16 vCPUs (Intel Xeon).", "phono3py and FourPhonon, phonon Boltzmann transport with three-phonon scattering and randomly sampled four-phonon processes, after a fit of force constants to given forces (24 atoms, 243 three-phonon q-points): 4.6 min on 16 vCPUs (AMD EPYC).", "Together these used 35 vCPU-hours."]}}